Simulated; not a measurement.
{"material": "amorphous Sb₃₃Ge₁₄Te₅₃", "nominal_atomic_percent": {"Ge": 14.0, "Sb": 33.0, "Te": 53.0}, "how_its_cells_were_made": "A learned potential (a NEP) cooled 6 melts of about 100 atoms (starting temperature 1200 K) at 0.7 to 6.3 K/ps, under 0.3 GPa, and another, PET-MAD, annealed them. VASP, in r²SCAN+rVV10 without spin, then relaxed each glass's atoms and volume at 0 K. The melts were cooled under a load, which was chosen to bring six trial glasses near their measured densities. So fast a quench leaves more disorder than a real glass has, and the composition may really crystallise or unmix.", "remarks": ["Some of these results are doubtful; see the notes after them."], "cell": "Number 5 of 5. One cell's values scatter about the glass's.", "atoms_in_the_cell": {"Ge": 14, "Sb": 34, "Te": 54}, "structure": {"method": "A learned potential's quench, last relaxed in r²SCAN+rVV10 by our DFT code.", "cubic_cell_side_angstrom": 15.116, "positions_angstrom": {"Ge": [[12.86, 5.58, 12.96], [11.83, 14.83, 9.0], [14.52, 3.8, 13.92], [14.03, 2.6, 9.62], [9.05, 13.25, 12.55], [9.73, 1.58, 11.21], [13.91, 12.77, 7.25], [11.76, 14.69, 14.43], [7.22, 8.63, 7.05], [8.78, 7.65, 10.97], [4.71, 6.33, 9.42], [12.93, 8.24, 9.22], [5.56, 14.93, 5.36], [13.33, 8.03, 4.97]], "Sb": [[1.51, 5.12, 11.48], [1.22, 11.47, 9.83], [1.56, 5.8, 6.43], [0.29, 0.47, 0.8], [1.4, 10.4, 4.77], [4.52, 2.77, 11.53], [5.79, 14.44, 9.65], [7.78, 3.29, 4.85], [4.35, 10.85, 4.61], [14.68, 14.46, 11.5], [15.08, 8.74, 14.59], [2.7, 14.26, 12.88], [9.37, 6.41, 3.95], [7.08, 9.11, 0.38], [1.65, 0.07, 5.49], [12.94, 1.68, 5.81], [3.95, 7.26, 13.77], [14.32, 12.97, 13.96], [10.97, 10.05, 8.32], [1.07, 11.97, 2.31], [10.22, 11.4, 1.34], [11.54, 8.04, 2.92], [3.61, 7.19, 2.85], [3.12, 3.56, 15.11], [5.13, 14.55, 14.43], [14.17, 4.6, 2.76], [5.51, 6.53, 5.64], [4.69, 12.17, 7.21], [9.91, 2.58, 2.95], [9.84, 10.63, 4.13], [7.63, 12.47, 4.69], [9.44, 14.79, 4.71], [8.42, 6.5, 13.39], [10.39, 4.57, 12.43]], "Te": [[10.12, 5.71, 9.84], [7.84, 0.24, 2.15], [13.96, 5.25, 10.47], [3.47, 7.95, 6.95], [7.59, 11.42, 7.35], [13.2, 12.37, 9.89], [10.88, 14.09, 1.84], [3.87, 1.11, 7.02], [13.21, 10.6, 5.33], [9.79, 8.61, 14.71], [2.66, 4.14, 9.12], [5.78, 1.77, 3.41], [0.97, 10.95, 12.95], [9.74, 7.82, 7.08], [6.2, 13.09, 12.18], [3.09, 14.98, 10.15], [10.05, 9.93, 11.02], [2.44, 1.78, 2.08], [4.0, 10.68, 9.55], [3.85, 13.49, 3.57], [5.89, 2.07, 14.1], [9.34, 0.6, 13.74], [8.15, 1.21, 6.71], [1.65, 12.43, 6.77], [7.75, 8.78, 3.54], [6.49, 5.02, 7.79], [2.27, 7.87, 11.51], [0.28, 9.1, 8.61], [14.56, 14.08, 3.26], [5.76, 5.28, 11.84], [5.05, 5.3, 1.36], [6.76, 1.96, 10.06], [7.49, 11.88, 0.74], [5.64, 9.34, 12.97], [14.77, 0.22, 7.66], [1.26, 1.63, 13.1], [11.69, 12.18, 13.3], [11.33, 13.5, 6.65], [13.88, 10.35, 1.51], [3.04, 9.08, 0.83], [13.21, 6.55, 7.12], [13.25, 2.4, 0.83], [0.51, 7.15, 3.89], [9.34, 14.21, 9.98], [11.78, 4.26, 4.53], [6.65, 8.58, 9.69], [12.97, 8.22, 12.64], [0.95, 5.44, 0.3], [12.56, 6.28, 1.02], [0.29, 2.98, 5.34], [3.46, 4.53, 4.77], [11.73, 2.71, 8.18], [8.72, 4.8, 1.63], [12.68, 1.42, 11.72]]}}, "density": {"method": "The volume that VASP's r²SCAN+rVV10 gave after the learned potential's quench.", "known_error": "It was about 4% under the measured density in 32 chalcogenide glasses and films.", "g_per_cm3": 5.79}, "thermal_conductivity": {"method": "Calculated by the harmonic theory of Allen and Feldman, in r²SCAN+rVV10 without spin, by our plane-wave PAW DFT code. That relaxed the cell's atoms again at its volume, to 0.003 eV/Å, and found its force constants by perturbation theory, at 300 eV and Γ. They were interpolated to 4×4×4 wavevectors. The long-ranged forces of the Born charges are left out in this cell, where the filled and empty levels at that k-point, which may be a defect's, lie within 0.5 eV, and the levels there are smeared by 0.05 eV. A mode's diffusivity sums its couplings to the others by the heat flux, and we gave that sum's delta function a Gaussian's standard deviation of 0.27 meV, which is four spacings of the lower half of the modes. The modes have Bose–Einstein statistics, and the structure is frozen at every temperature. Anharmonicity, the long free paths of sound waves, any electrons' heat and a film's interfaces are left out.", "known_error": "It usually reads low, and it failed its check on changes. For about 35 chalcogenide glasses and films at room temperature, it gave a median of about 0.75 of the measured value, and 0.6 to 1.15 for eight in ten. Most bulk selenides read about 0.7, as did Ge₂Sb₂Te₅, the best-measured film, while one laboratory's films and two Te-rich glasses mostly read high. It followed the changes among bulk Ge–Ga–Se glasses, but among like tellurides it did worse than assuming none. Other temperatures are unchecked, and many such glasses soften or crystallise below 600 K.", "cautions": ["Some of these results are doubtful; see the notes after them."], "at_300_k_w_per_m_k": 0.158, "along_x_y_and_z_at_300_k_w_per_m_k": [0.167, 0.153, 0.155], "by_temperature_w_per_m_k": {"100 K": 0.149, "150 K": 0.155, "200 K": 0.157, "250 K": 0.158, "300 K": 0.158, "400 K": 0.159, "500 K": 0.159, "600 K": 0.159}, "notes_on_the_results": {"cautions": ["In this cell, some interpolated modes away from Γ are imaginary, and are left out."]}}, "notes_on_the_results": {"remarks": ["3 of the 6 melts showed Bragg peaks at first, and ended amorphous only when cooled again, faster.", "1 of the 6 melts ended with crystallites or stacked layers, and is left out."]}, "run_times": ["r²SCAN+rVV10 relaxation, perturbation theory and Allen–Feldman sums in our DFT code (102 atoms): 3,181 s on 16 vCPUs (AMD EPYC)."]}